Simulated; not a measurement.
{"material": "amorphous Sn₆₅Si₂₅In₁₀ oxide", "nominal_atomic_percent": {"In": 3.39, "O": 66.1, "Si": 8.47, "Sn": 22.03}, "how_its_cells_were_made": "The learned potential PET-MAD-S 1.6 cooled 6 melts of about 100 atoms (starting temperature 3400 to 4000 K) at 75 to 87 K/ps, with its pressure corrected to DFT's, to 45% of their starting temperature, and then to 300 K in a few ps. VASP, in r²SCAN+rVV10 without spin, then relaxed each glass's atoms and volume at 0 K. Springs kept the hot anions from pairing. So fast a quench leaves more disorder than a real glass has, and the composition may really crystallise or unmix.", "cell": "Number 4 of 6. One cell's values scatter about the glass's.", "atoms_in_the_cell": {"In": 4, "O": 68, "Si": 9, "Sn": 22}, "structure": {"method": "A learned potential's quench, last relaxed in r²SCAN+rVV10 by our DFT code.", "cubic_cell_side_angstrom": 11.075, "positions_angstrom": {"In": [[4.2, 0.9, 0.45], [0.09, 7.9, 7.74], [2.6, 9.84, 2.63], [0.78, 7.23, 1.35]], "O": [[8.0, 7.4, 6.14], [2.55, 3.71, 1.67], [8.8, 5.35, 9.03], [7.19, 10.2, 1.11], [0.92, 3.81, 9.57], [4.12, 1.13, 7.48], [1.89, 2.37, 7.73], [0.67, 5.22, 3.97], [10.34, 7.07, 10.87], [10.58, 6.87, 5.81], [3.48, 0.79, 2.35], [7.9, 0.51, 6.26], [6.6, 7.29, 2.75], [0.44, 9.16, 9.53], [6.47, 6.15, 8.54], [9.44, 3.59, 10.93], [0.58, 6.15, 8.77], [3.46, 7.23, 5.01], [7.42, 8.48, 10.08], [5.54, 5.01, 5.36], [5.49, 7.59, 6.47], [3.47, 6.63, 7.92], [8.96, 10.61, 3.27], [2.83, 5.36, 10.46], [4.46, 9.82, 5.79], [4.95, 3.28, 3.31], [4.39, 9.01, 2.79], [9.27, 8.02, 3.87], [6.47, 2.93, 7.05], [3.15, 9.6, 8.37], [6.82, 9.48, 4.16], [10.84, 0.17, 7.86], [3.76, 2.4, 10.1], [6.54, 3.81, 9.76], [7.36, 5.95, 0.04], [7.58, 4.21, 2.43], [9.93, 3.46, 3.53], [10.65, 10.08, 5.61], [2.16, 0.41, 10.69], [5.67, 0.99, 5.09], [8.83, 10.67, 9.71], [10.53, 1.75, 5.81], [1.58, 8.22, 6.39], [9.7, 4.11, 6.5], [1.79, 0.44, 6.07], [4.77, 4.96, 1.07], [8.61, 5.58, 4.38], [0.28, 2.28, 1.21], [9.63, 8.91, 1.37], [4.54, 10.09, 10.68], [8.86, 1.25, 0.89], [1.65, 4.97, 6.41], [0.93, 10.84, 3.05], [6.31, 9.53, 8.02], [10.74, 1.34, 10.1], [1.32, 2.73, 3.93], [0.1, 5.24, 1.08], [6.91, 1.28, 2.7], [7.72, 2.99, 4.75], [2.57, 6.3, 1.89], [6.28, 1.16, 0.12], [2.0, 8.88, 0.82], [3.46, 2.48, 5.43], [8.87, 1.93, 8.48], [9.3, 8.32, 8.37], [6.22, 0.81, 8.72], [4.11, 4.12, 7.99], [0.96, 8.06, 3.4]], "Si": [[2.81, 1.58, 6.64], [0.15, 0.34, 6.28], [9.12, 6.93, 5.11], [7.38, 0.78, 1.27], [7.34, 5.19, 9.69], [3.17, 5.15, 0.95], [8.48, 4.11, 3.75], [9.75, 0.69, 8.94], [10.03, 2.18, 0.32]], "Sn": [[3.51, 8.39, 6.88], [3.18, 2.49, 3.3], [2.24, 5.06, 8.52], [6.44, 5.59, 1.71], [0.54, 3.86, 2.37], [1.71, 2.04, 9.72], [10.67, 9.61, 3.68], [5.73, 0.02, 6.88], [9.54, 8.82, 10.37], [5.31, 2.63, 8.79], [10.45, 5.17, 10.18], [5.17, 8.31, 4.41], [2.35, 9.57, 10.12], [8.54, 2.5, 6.65], [7.42, 7.88, 7.95], [7.46, 0.34, 4.32], [5.07, 5.69, 7.1], [6.46, 10.27, 10.04], [1.47, 6.75, 4.95], [0.26, 3.75, 5.45], [7.93, 8.86, 2.49], [5.6, 3.05, 5.16]]}}, "density": {"method": "The volume that VASP's r²SCAN+rVV10 gave after the learned potential's quench.", "known_error": "It was 4% from the measured density (root mean square) in 45 oxide glasses and dense films.", "g_per_cm3": 5.39}, "thermal_conductivity": {"method": "Calculated by the harmonic theory of Allen and Feldman, in r²SCAN+rVV10 without spin, by our plane-wave PAW DFT code. That relaxed the cell's atoms again at its volume, to 0.003 eV/Å, and found its force constants by perturbation theory, at 500 eV and Γ. They were interpolated to 4×4×4 wavevectors, with the long-ranged forces of the Born charges. A mode's diffusivity sums its couplings to the others by the heat flux, and we gave that sum's delta function a Gaussian's standard deviation of 1.1 meV, which is four spacings of the lower half of the modes. The modes have Bose–Einstein statistics, and the structure is frozen at every temperature. Anharmonicity, the long free paths of sound waves, any electrons' heat and a film's interfaces are left out.", "known_error": "It usually reads low, and it failed its check on films. For about 55 bulk oxide glasses at room temperature, it gave a median 0.8 of the measured value, and 0.65 to 1.1 for eight in ten. About a quarter of those were measured as diffusivities, which we multiplied by our own heat capacities. For 19 oxide and nitride films the median was 0.8 too, but that range was 0.5 to 1.6, and it predicted the changes between one laboratory's films no better than assuming none. In–Zn and In–Ga–Zn oxides read 0.45 to 0.75, and no oxide of Hf or Zr could be checked. Other temperatures are nearly unchecked, and the cold values can be much lower still, as Si₃N₄'s was at 100 K.", "at_300_k_w_per_m_k": 0.643, "along_x_y_and_z_at_300_k_w_per_m_k": [0.665, 0.614, 0.65], "by_temperature_w_per_m_k": {"100 K": 0.365, "150 K": 0.478, "200 K": 0.554, "250 K": 0.606, "300 K": 0.643, "400 K": 0.689, "500 K": 0.715, "600 K": 0.731}}, "dielectric_response": {"method": "Perturbation theory in r²SCAN+rVV10 by our DFT code, on a shifted 2×2×2 mesh, with the ions' part from the harmonic modes at Γ. One soft mode can dominate that part in a cell.", "known_error": "These weren't themselves checked against measurements. In 356 oxide cells both constants were a median 2% above those of a method in VASP, whose static constant erred by about 25% against measured oxides. That one was 1.6 to 1.8 times too high for five of nine films with much La or Zr, and only 0.4 to 0.6 of the four highest measured constants, those of Nb₂O₅, SrTa₂O₆, LaLuO₃ and a bismuth borate.", "electronic_dielectric_constant": 3.69, "static_dielectric_constant": 11.1, "mean_born_charges_e": {"In": 3.17, "O": -1.94, "Si": 3.44, "Sn": 4.0}}, "run_times": ["r²SCAN+rVV10 relaxation, perturbation theory with a field and Allen–Feldman sums in our DFT code (103 atoms): 604 s on 16 vCPUs (AMD EPYC)."]}